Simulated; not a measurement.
{"formula": "Cu2GeSe3", "space_group": "Cc", "property": "dielectric response", "method": {"name": "r²SCAN perturbation theory, at 0 K", "program": "dft", "known_error": "In our tests against measurements, in r²SCAN, electronic permittivities were typically 5% off (81 crystals)."}, "notes": ["The remaining notes are on the crystal's structure and ground state.", "r²SCAN puts Cu's and Ag's filled d levels too high, so such a compound's gap is typically 0.6 to 1.1 eV too narrow, and can close."], "caution": "Some of these results are doubtful; see the notes after them.", "structure": {"cell": {"a": 6.784, "b": 11.822, "c": 6.826, "beta": 109.16}, "sites": [["Cu", "4a", 0, 0.0842, 0], ["Cu", "4a", 0.0117, 0.2521, 0.5025], ["Ge", "4a", 0.0228, 0.4129, 0.0196], ["Se", "4a", 0.3798, 0.0847, 0.1314], ["Se", "4a", 0.3851, 0.2498, 0.6321], ["Se", "4a", 0.3931, 0.4151, 0.1281]], "relaxed_in": "r²SCAN", "starting_structure": "a measured one from the Crystallography Open Database"}, "values": {"static_permittivity": null, "electronic_permittivity": null, "ionic_permittivity": null, "refractive_index": null, "principal_refractive_indices": null, "birefringence": null, "reflectance_below_the_gap": null, "electronic_polarisability_Å3_per_formula_unit": null, "static_permittivity_tensor": null, "electronic_permittivity_tensor": null, "born_charges_e": null, "infrared_active_frequencies_cm-1": null, "permittivity_that_each_adds": null, "other_optical_frequencies_cm-1": null, "highest_polar_longitudinal_frequency_cm-1": null}, "ground_state": {"method": "r²SCAN", "program": "dft", "energy_above_hull_meV_per_atom": 12, "magnetic_order": "none"}, "notes_on_the_results": {"notes": ["The k-mesh may be coarse for the vibrations. It wasn't refined further, since a small error in their forces would change the static permittivity by under 4%.", "The numbers that follow are only as calculated, and are too unsure to count as results. In r²SCAN the gap is only 0.07 eV, which is too small for us to rely on the response to a field.", "Electronic permittivity ε∞, with the ions held: 20.98 along b, and from 19.46 to 26.46 in the plane of a and c, with a mean of 22.30. Well below the gap and above the vibrations, the mean gives a refractive index of 4.722, and the birefringence is 0.733. The least direct gap is only 0.12 eV in r²SCAN, whose gaps are usually too narrow, so the electronic permittivity and the figures that follow from it may be too large. In our tests r²SCAN's ε∞ was 7% above measurement in GaAs, but 29% in Cu₂O, whose band edge has d states.", "Born charges in e, as means over directions: Cu1 +1.00 (principal values +0.83, +1.00 and +1.17), Cu2 +1.04 (principal values +0.87, +1.06 and +1.20), Ge +2.81 (principal values +2.30, +2.85 and +3.30), Se1 −1.91 (principal values −3.95, −1.09 and −0.71), Se2 −1.40 (principal values −1.63, −1.52 and −1.04), Se3 −1.55 (principal values −2.14, −1.31 and −1.19).", "Static permittivity, with the ions free and the cell held: 23.3 along b, and from 21.4 to 30.3 in the plane of a and c, with a mean of 25.0. Of the 2.70 that the ions add to the mean permittivity, 0.55 comes from the vibration at 200 cm⁻¹ (kinetic energy 55% Se and 37% Ge), 0.27 from that at 186 cm⁻¹ (66% Se and 28% Cu) and 0.24 from that at 272 cm⁻¹ (60% Ge and 40% Se). The lowest vibration that adds 0.1 or more is at 86 cm⁻¹ (51% Cu, 32% Se and 17% Ge), and adds 0.12. The polar vibrations' mean frequency, weighted by what each adds and taken over inverse squares, is 173 cm⁻¹. That leaves out those under 75 cm⁻¹, which together add only 0.07.", "Optical vibrations at Γ, without the longitudinal shift, run from 51 to 273 cm⁻¹, and number 33. The lowest optical vibration's kinetic energy is 45% Cu and 45% Se, and the highest one's 59% Ge and 41% Se. With the field that a long polar wave brings, the highest frequency in any direction is 277 cm⁻¹."]}, "run_times": {"this_property": ["r²SCAN DFPT Γ-point phonons, permittivity and Born charges with their ground state (12 atoms, 180 k-points, 1,694-point k-mesh for the density and further k-points of its own for the field's response): 20 s on one H100 GPU."]}}